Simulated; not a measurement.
{"formula": "Ba2GaIrO6", "space_group": "Fm-3m", "property": "magnetocrystalline anisotropy and orbital moments", "method": {"name": "r²SCAN with spin–orbit coupling, by second variation with a local stand-in for r²SCAN's exchange–correlation kernel in the spins' response", "program": "dft", "known_error": "On 20 ferromagnetic metals in our tests, given their measured structures and orders, it had the measured easy direction for 15 and the anisotropy constant within a factor of two for 10, but another order can reverse its sign."}, "notes": ["These values belong to the calculated collinear order, which may well not be the real one, and another order would have others.", "The finest k-mesh has 343 points, with 80 empty bands and a smearing of 0.1 eV.", "By its cubic symmetry the crystal has no anisotropy of second order.", "The remaining notes are on the crystal's structure and ground state.", "Without a U, r²SCAN can turn an insulating oxide or halide with moments into a metal.", "The magnetic orders were compared without spin–orbit coupling, which is strong on Ir, and can change which is lowest.", "r²SCAN can give a metal moments that are too large, or that the real one lacks, and can choose the wrong order."], "caution": "The crystal's structure or ground state is in some doubt; see the notes after the results.", "structure": {"cell": {"a": 7.992}, "sites": [["Ba", "8c", 0.25, 0.25, 0.25], ["Ga", "4a", 0, 0, 0], ["Ir", "4b", 0.5, 0.5, 0.5], ["O", "24e", 0.2509, 0, 0]], "relaxed_in": "r²SCAN", "starting_structure": "a calculated one from the Alexandria database"}, "values": {"anisotropy_constant_MJ_per_m3": null}, "ground_state": {"method": "r²SCAN", "program": "dft", "energy_above_hull_meV_per_atom": 49, "magnetic_order": "ferromagnetic"}, "notes_on_the_results": {"notes": ["None of the figures below is given as a value, since it is an oxide or a halide that comes out as a metal, which is often false and then spoils the anisotropy.", "Spin–orbit coupling is added to the collinear state by second variation. In r²SCAN the spin moments within atomic spheres are Ir 0.79, O 0.14 μB. The net spin moment gives μ₀M = 0.18 T.", "Orbital moments within atomic spheres, in second variation, with the spins along a, and positive where parallel to the atom's spin: Ir 0.204; O 0.021 μB.", "The remaining notes are on the crystal's structure and ground state.", "The Ir ions lie on a symmetry axis and, by a rough count from the net moment, may have their d level partly filled. Uniform strains that split it led to no clearly lower state, but no run started from a Jahn–Teller distortion that alternates from ion to ion. So r²SCAN could have missed a gap that needs such a distortion, or an order of the orbitals or charges.", "By the formula's charges, its Ir has four 5d electrons, and in an octahedron spin–orbit coupling usually leaves such an ion with no moment (J = 0). So the real crystal may well have no moments on Ir, and no order of them. In our tests K₂OsBr₆ and Ba₂YIrO₆ kept their moments even with the coupling, though both are really non-magnetic (Warzanowski et al., doi:10.1103/PhysRevB.108.125120, 2023; and Hammerath et al., arXiv:1707.06027, 2017)."]}, "run_times": {"this_property": ["r²SCAN single point with force-theorem magnetic anisotropy (10 atoms, 7×7×7 k-mesh, spin-polarised): 34 s on 4 vCPUs (Intel Xeon)."]}}